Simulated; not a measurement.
{"formula": "V2WRu3", "space_group": "P4/mmm", "property": "magnetic moments under pressure", "method": {"name": "r²SCAN, from cells of slightly less and more volume with the shape and atoms relaxed, at 0 K", "program": "dft", "known_error": "In our tests of r²SCAN on three strongly magnetic metals, the net moment's fall with pressure was within 12% of the measured one in two of them, but three times too small in YFe₂, and in 29 crystals whose d ln m/d ln V was 1 or more, another meta-GGA found no magnetic order in half, and typically differed by a factor of two in the rest."}, "notes": ["The values leave out spin–orbit coupling."], "caution": "The crystal's structure or ground state is in some doubt; see the notes after the results.", "values": {"log_moment_slope_with_log_volume": 4.97, "hydrostatic_bulk_modulus_GPa": 286}, "structure": {"cell": {"a": 2.891, "c": 9.925}, "sites": [["V", "2g", 0, 0, 0.3407], ["W", "1a", 0, 0, 0], ["Ru", "1d", 0.5, 0.5, 0.5], ["Ru", "2h", 0.5, 0.5, 0.1935]], "relaxed_in": "r²SCAN", "starting_structure": "a calculated one from the Alexandria database"}, "ground_state": {"method": "r²SCAN", "program": "dft", "energy_above_hull_meV_per_atom": 83, "magnetic_order": "antiferromagnetic", "kind_of_order_is_decided_in_this_method": false}, "notes_on_the_results": {"notes": ["With 2% less and more volume (steps of 0.02 in ln V), and the shape and atoms relaxed, in the same magnetic order, the pressure changes by +5.97 and −5.46 GPa, which is a bulk modulus of 286 GPa. Each 1% of volume changes a by 0.32% and c by 0.35%.", "The integral of the spin density's size, which is 0.15 μB per atom, changes by −9.98% when squeezed and by +9.88% when stretched, so d ln m/d ln V is 4.97.", "The remaining notes are on the crystal's structure and ground state.", "The magnetic order is undecided, since the lowest states are too close to rank with confidence. DFT often gives a metal weak moments that the real one lacks, so this one's may not be real."]}, "run_times": {"this_property": ["r²SCAN relaxation in a fixed cell, 7 runs (6 atoms, 1,152 k-points, spin-polarised): from 20 s to 54 s (both of those: 2 steps) on 16 vCPUs (Intel Xeon), summing to 3.9 min."]}}